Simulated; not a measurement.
{"formula": "PtSi3As2", "space_group": "P1", "property": "elastic stiffness", "method": {"name": "r²SCAN, from the stresses under strains of about 1% with the atoms relaxed, at 0 K", "program": "dft", "known_error": "In our tests of r²SCAN on semiconductors and insulators without moments, the bulk modulus was typically 6% from the measured one (167 crystals), and the shear modulus 4%, mostly too high (57)."}, "notes": ["The constants are the independent ones, in Voigt's notation, with x along a and y in the plane of a and b.", "The first three moduli are a polycrystal's, as Hill's means of Reuss's and Voigt's bounds, and they give the sound speeds and the Debye temperature. The hydrostatic bulk modulus is a single crystal's, in the limit of zero pressure. The minimum conductivity is Cahill's estimate of what vibrations alone would carry in the same solid fully disordered, at high temperature, and isn't the crystal's.", "An elastically stable crystal can still have unstable vibrations.", "The values leave out spin–orbit coupling."], "values": {"bulk_modulus_GPa": 117, "shear_modulus_GPa": 77.7, "young_modulus_GPa": 191, "poisson_ratio": 0.23, "elastically_stable": true, "elastic_constants_GPa": {"C11": 178, "C12": 70.8, "C13": 89.9, "C22": 243, "C23": 55.8, "C33": 202, "C44": 78.8, "C55": 107, "C66": 96.4, "C14": 10.0, "C15": 1.6, "C16": -10.3, "C24": -27.0, "C25": -22.5, "C26": 10.4, "C34": 14.9, "C35": 13.2, "C36": -6.6, "C45": -7.7, "C46": -20.5, "C56": 5.2}, "density_g_per_cm3": 6.39, "hydrostatic_bulk_modulus_GPa": 117, "bulk_modulus_bounds_GPa": [117, 117], "shear_modulus_bounds_GPa": [71.9, 83.5], "universal_anisotropy_index": 0.82, "bulk_over_shear_modulus": 1.51, "young_moduli_along_x_y_z_GPa": [127, 190, 150], "linear_compressibilities_along_x_y_z_per_TPa": [3.19, 2.54, 2.83], "longitudinal_sound_speed_km_per_s": 5.88, "transverse_sound_speed_km_per_s": 3.49, "mean_sound_speed_km_per_s": 3.86, "debye_temperature_K": 434, "minimum_lattice_thermal_conductivity_W_per_m_K": 1.0}, "structure": {"cell": {"a": 4.981, "b": 5.672, "c": 8.334, "alpha": 91.86, "beta": 93.25, "gamma": 108.06}, "sites": [["Pt", "1a", 0, 0, 0], ["Pt", "1a", 0.1417, 0.277, 0.428], ["Si", "1a", 0.1945, 0.7468, 0.8361], ["Si", "1a", 0.3239, 0.0518, 0.2341], ["Si", "1a", 0.4845, 0.312, 0.6563], ["Si", "1a", 0.7251, 0.6182, 0.102], ["Si", "1a", 0.8125, 0.2491, 0.1872], ["Si", "1a", 0.8188, 0.9044, 0.5021], ["As", "1a", 0.3373, 0.4081, 0.9124], ["As", "1a", 0.4394, 0.6853, 0.3144], ["As", "1a", 0.6402, 0.9866, 0.7515], ["As", "1a", 0.9402, 0.5613, 0.5942]], "relaxed_in": "r²SCAN", "starting_structure": "a calculated one from the Alexandria database"}, "ground_state": {"method": "r²SCAN", "program": "dft", "energy_above_hull_meV_per_atom": 0, "magnetic_order": "none"}, "notes_on_the_results": {"notes": ["The remaining notes are on the crystal's structure and ground state.", "At its size, the gap in r²SCAN is typically 20 to 40% too narrow, by our tests, and can be under half the real one."]}, "run_times": {"this_property": ["r²SCAN relaxation in a fixed cell for the elastic constants, 12 runs (12 atoms, 252 k-points): from 48 s (4 steps) to 1.7 min (5 steps) on 16 vCPUs (AMD EPYC), summing to 13 min."]}}